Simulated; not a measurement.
{"formula": "Cs2CeU2Se6", "space_group": "C2/m", "property": "effective masses", "method": {"name": "r²SCAN+rVV10 without spin–orbit coupling or phonons, as the bare bands' conductivity masses, averaged over each edge's carriers at 300 K", "program": "The DFT code and BoltzTraP2 26.3.1", "known_error": "We have no test on magnets or on bands as narrow as its holes', whose masses depend strongly on the functional, and whose real carriers often hop as small polarons."}, "notes": ["A carrier's mass is the harmonic mean over directions.", "The distance to the next band is the least at one k-point, among the states within 0.1 eV of the edge.", "A density-of-states mass is that of one band with both spins which would hold as many carriers.", "The moments are held in their order, which a real crystal may have lost at 300 K. Another order, even of nearly the same energy, can halve or double a heavy mass.", "Values are capped at 50 mₑ. A heavier mass is only rough, and the interpolation's noise can make it far too light.", "In reality an actinide's 5f bands are much changed by spin–orbit coupling and by correlation, which are left out, so the figures for any edge that is made of them are only a rough guide.", "Coordinates of k are in the reciprocal axes of the conventional cell.", "The remaining notes are on the crystal's structure and ground state.", "r²SCAN leaves the 4f electron of trivalent Ce at the Fermi level, which can make an insulator a metal. A partly filled 4f shell has several states in r²SCAN, and a calculation can end in one that is up to 0.1 eV per atom above the lowest.", "A partly filled 5f shell has several states in r²SCAN, and a calculation can end in one that is up to 0.1 eV per atom above the lowest, with another gap and another ranking of the magnetic orders.", "The ground state's moments on uranium are the spins alone, without the orbital moments that spin–orbit coupling brings. The real moments on uranium, and their order, may be quite different, or they may vanish.", "r²SCAN puts the filled 5f levels of uranium too high and the empty ones too low, so the real gap may be much wider than r²SCAN's.", "r²SCAN+rVV10 can choose the wrong magnetic order, or give one to a crystal that really has none."], "caution": "Some of these results are doubtful; see the notes after them.", "values": {"electron_mass_mₑ": 1.6, "electron_masses_by_direction_mₑ": {"along b": 0.81, "along a": 1.8, "normal to the ab plane": 35}, "electron_density_of_states_mass_mₑ": 2.3, "effective_density_of_conduction_states_at_300_K_per_cm3": 8.8e+19, "conduction_bottom_at": "zone-boundary point k = (0.5, 0.5, 0)", "distance_to_the_next_conduction_band_of_its_spin_eV": 0.63, "distance_to_the_conduction_bottom_of_the_other_spin_eV": 1.03, "hole_mass_mₑ": 5.4, "hole_masses_by_direction_mₑ": {"along b": 2.5, "along a": 7.0, "normal to the ab plane": "over 50"}, "hole_density_of_states_mass_mₑ": 6.0, "effective_density_of_valence_states_at_300_K_per_cm3": 3.7e+20, "valence_top_at": "near k = (0.2, 1, 0.15)", "distance_to_the_next_valence_band_of_its_spin_eV": 0.03, "distance_to_the_valence_top_of_the_other_spin_eV": 1.82}, "structure": {"cell": {"a": 7.442, "b": 12.825, "c": 8.781, "beta": 106.1}, "sites": [["Cs", "4g", 0, 0.1644, 0], ["Ce", "2c", 0, 0, 0.5], ["U", "4h", 0, 0.3337, 0.5], ["Se", "4i", 0.2822, 0, 0.3151], ["Se", "8j", 0.2294, 0.1719, 0.6859]], "relaxed_in": "r²SCAN+rVV10", "starting_structure": "a calculated one from the Alexandria database"}, "ground_state": {"method": "r²SCAN+rVV10", "program": "dft", "energy_above_hull_meV_per_atom": 5, "magnetic_order": "ferromagnetic", "kind_of_order_is_decided_in_this_method": false}, "notes_on_the_results": {"notes": ["Holes, whose edge lies at a point near k = (0.2, 1, 0.15): 2.49 mₑ along b, 7.00 along a and 180 normal to the ab plane, with a harmonic mean of 5.45. Their density-of-states mass, that of one band with both spins which would hold as many carriers as all their valleys do, is 5.96 mₑ. At the edge's own wavevector, the next band of its spin lies 0.14 eV lower. Among the states within 0.1 eV of the edge, that vertical distance falls to about 0.03 eV. The other spin's edge lies about 1.82 eV lower.", "HSE06 puts the valence top at zone-boundary point k = (0, 1, 0), so the holes' masses may differ from these.", "The gap of these bands, 0.11 eV, is well under HSE06's, 0.58, so their edges may be other states than the real ones, or have other shapes.", "The conduction band may be cerium's 4f, which r²SCAN misplaces.", "The remaining notes are on the crystal's structure and ground state.", "The magnetic order is undecided, since an order that lay near or below parallel spins in rougher runs has no final run on this structure."]}, "run_times": {"this_property": ["r²SCAN+rVV10 single point with band energies, 6 runs (11 atoms, 100 k-points, spin-polarised): from 86 s (bands at 262 k-points) to 2.7 min (bands at 320 k-points) on 16 vCPUs (Intel Xeon), summing to 12 min.", "BoltzTraP2, band interpolation and Boltzmann transport (11 atoms, 7 bands, 606 irreducible k-points): 12 s on 4 vCPUs (Intel Xeon).", "Together these used 3.2 vCPU-hours."]}}